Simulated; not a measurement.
{"formula": "ZrSnF6", "space_group": "P2/c", "property": "point defect", "of": {"defect": "S on F's site", "site": ["F", "4g", 0.2351, 0.3075, 0.4157]}, "method": {"name": "HSE06 supercell at one k-point, with the atoms held where r²SCAN+rVV10 left them after a search in PBEsol, and corrected for its size", "program": "VASP 6.6.1, with our DFT code for the band gap and the permittivities, and pydefect 0.10.1 for the correction"}, "notes": ["Charges from +3 to −1 were calculated, in a supercell of 96 atoms whose images lie 10.3 Å apart. There, at one mean-value k-point, away from Γ, VASP relaxed 17 defect structures with PBEsol, and then, with r²SCAN+rVV10, the best at each charge that the defect held. A relaxation stops, often at its first step in the second functional, once it is predicted to gain under 4 meV more in the first or 8 meV in the second, and that gain is counted. One that runs out of steps may have up to 50 meV left. The size correction (after Kumagai and Oba) uses a static permittivity of 10 to 26 by axis. Of three sites it is on the one that is lowest at a charge of −1, by 0.00 and 0.13 eV in PBEsol. Its other charges were started only there, and on another site its levels may differ.", "Only the nearest neighbours are listed, so longer bonds may be left out.", "The remaining notes are on the crystal's structure and ground state.", "The gap of a halide in r²SCAN+rVV10 is typically 25 to 35% too narrow, by our tests."], "caution": "Some of these results are doubtful; see the notes after them.", "structure": {"cell": {"a": 6.614, "b": 5.128, "c": 7.319, "beta": 120.01}, "sites": [["Zr", "2e", 0, 0.02, 0.25], ["Sn", "2f", 0.5, 0.5294, 0.25], ["F", "4g", 0.1074, 0.1955, 0.0262], ["F", "4g", 0.2351, 0.3075, 0.4157], ["F", "4g", 0.3083, 0.1689, 0.8099]], "relaxed_in": "r²SCAN+rVV10", "starting_structure": "a measured one from the Crystallography Open Database"}, "values": {"host_band_gap_eV": 5.03, "stable_charges": [3, 1, 0, -1], "further_charges_may_be_stable": true, "transition_levels": [{"charges": "+3/+1", "above_valence_band_eV": 1.44, "below_conduction_band_eV": 3.58}, {"charges": "+1/0", "above_valence_band_eV": 1.78, "below_conduction_band_eV": 3.25}, {"charges": "0/-1", "above_valence_band_eV": 1.92, "below_conduction_band_eV": 3.11}]}, "ground_state": {"method": "r²SCAN+rVV10", "program": "our DFT code", "energy_above_hull_meV_per_atom": 0, "magnetic_order": "none"}, "notes_on_the_results": {"notes": ["VASP then ran HSE06 on five of the defect's structures and on the perfect cell, with the atoms held. Those are the states that were stable in r²SCAN or might become so, and the hybrid hasn't tested any other charge. The valence-band top is the perfect cell's highest level, moved by r²SCAN's step from its k-point to the true top, and the gap of 5.0 eV is HSE06's by our DFT code. These values leave out spin–orbit coupling, which narrows the ground state's gap by 0.04 eV.", "As the Fermi level rises through the gap, the defect's charge goes from +3 to +1, then 0, then −1. (+3/+1) lies 1.44 eV above the valence-band top and 3.58 eV below the conduction-band bottom. It takes more than one electron at once, but there the charge +2 lies 0.07 eV higher, so near that a negative U isn't shown. (+1/0) lies 1.78 eV above the valence-band top and 3.25 eV below the conduction-band bottom. (0/−1) lies 1.92 eV above the valence-band top and 3.11 eV below the conduction-band bottom.", "Counting from the valence-band top, the study from r²SCAN+rVV10's energies, in the same gap, has (+3/+1) at 1.40 eV; (+1/0) at 1.66 eV; (0/−1) at 1.93 eV.", "At a charge of −1, it has 1 Zr at 2.48 Å, 2 Sn at 2.57 to 2.62 Å and 5 F at 2.75 to 2.91 Å, where F had 1 Zr at 2.04 Å, 1 Sn at 2.34 Å and 5 F at 2.57 to 2.92 Å, and lies 0.7 Å off the site. At a charge of 0, with one unpaired electron and 79% of the atoms' spin on one Sn and one S, it has 2 Sn at 2.49 to 2.61 Å, 2 Zr at 2.55 to 3.33 Å and 5 F at 2.73 to 3.00 Å, where F had 1 Zr at 2.04 Å, 1 Sn at 2.34 Å and 5 F at 2.57 to 2.92 Å, and lies 0.6 Å off the site. At a charge of +1, it has 2 Sn at 2.33 to 2.67 Å, 1 Zr at 2.61 Å and 3 F at 2.71 to 2.83 Å, where F had 1 Zr at 2.04 Å, 1 Sn at 2.34 Å and 3 F at 2.57 to 2.92 Å, and lies 0.6 Å off the site. At a charge of +3, it has 2 Sn at 2.43 Å, 4 F at 2.68 to 2.91 Å and 1 Zr at 2.74 Å, where F had 1 Zr at 2.04 Å, 1 Sn at 2.34 Å and 4 F at 2.60 to 2.92 Å, and lies 0.7 Å off the site, and 4 F atoms have moved 0.7 to 0.9 Å off their sites.", "The charge 0 is stable by only 0.07 eV, which is within this method's error, so it may not be stable at all. HSE06 often makes so wide a gap too narrow, by a few tenths of an eV or, in the widest, by over 2 eV, so levels may lie further from one edge or both than is given, and one just inside the true gap may be missed.", "The remaining notes are on the crystal's structure and ground state.", "Only estimates put some other structures of this formula higher, so one may still be lower. They rest partly on a stored DFT result in our DFT code's r²SCAN, shifted by a fit to the scale of our DFT code's r²SCAN+rVV10, and partly on a structure that a learned potential relaxed, and DFT didn't."], "on_the_method": {"known_error": "Only two deep acceptors' levels were checked, which were 0.06 and 0.13 eV deeper than measured."}}, "run_times": {"this_property": ["Our DFT code, r²SCAN single point (16 atoms, 48 k-points): 8 s on 4 vCPUs (AMD EPYC).", "Our DFT code, r²SCAN single point (16 atoms, 180 k-points): 6 s on 16 vCPUs (AMD EPYC).", "Our DFT code, r²SCAN single point with band energies (16 atoms, 48 k-points, bands at 103 k-points): 12 s on 16 vCPUs (Intel Xeon).", "Our DFT code, r²SCAN single point with band energies, 2 runs (16 atoms, 48 k-points): 11 s (bands at 18 k-points) and 12 s (bands at 33 k-points) on 4 vCPUs (AMD EPYC).", "Our DFT code, HSE06 single point with band energies (16 atoms, 30 k-points, bands at 2 k-points): 53 s on 16 vCPUs (AMD EPYC).", "Our DFT code, r²SCAN single point with band energies (16 atoms, 96 k-points, bands at 4 k-points): 9 s on 4 vCPUs (AMD EPYC).", "Our DFT code, r²SCAN DFPT Γ-point phonons, permittivity and Born charges with their ground state (16 atoms, 48 k-points, further k-points of its own for the field's response): 30 s on 16 vCPUs (AMD EPYC).", "pydefect, finite-size charge corrections, 22 runs: 2 s each on 4 vCPUs (Intel Xeon), summing to 44 s.", "Its runs, timed or not, include those on the perfect crystal, and the semilocal search for the defect's structures."]}}